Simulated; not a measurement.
{"formula": "TaRuB", "space_group": "Pmma", "property": "optical response and colour of a metal", "method": {"name": "r²SCAN", "program": "dft", "known_error": "In our tests on 21 metals, its reflectance near 633 nm missed the measured one by 4 percentage points in the median, but by 19 to 28 in copper, TiN and AuAl₂, and in an earlier test by 38 in VN."}, "notes": ["The spectrum is that of independent particles, without local fields or spin–orbit coupling. The free electrons' damping isn't calculated, but taken as 0.1 eV. The transitions between bands are smeared by 0.1 eV, and their lifetimes, which would smooth peaks and dips, are left out.", "A reflectance is a flat surface's at normal incidence, and the colour is that of its mirror reflection in daylight. They and ε are means over polarisations. The film is free-standing and has that mean ε, and the sunlight is AM1.5G. The sphere is far smaller than the wavelength, and a value for a range is a mean over photon energy.", "The lowest plasmon is taken as the first energy at which ε₁ rises through zero with an ε₂ under 2, or under 5 if that zero is sharp.", "The remaining notes are on the crystal's structure and ground state.", "A real form can lie above another if it is made at high pressure or temperature. DFT can also misrank two forms, as r²SCAN puts rutile above anatase, and hcp Co above bcc."], "caution": "The crystal's structure or ground state is in some doubt; see the notes after the results.", "values": {"unscreened_plasma_energy_of_free_electrons_eV": 3.63, "least_unscreened_plasma_energy_over_polarisations_eV": 1.56, "polarisation_of_plasmon_and_onset": "along b", "lowest_plasmon_eV": null, "interband_onset_eV": null, "reflectance_percent": {"450 nm": 55, "550 nm": 55, "633 nm": 54, "650 nm": 55}, "permittivity_at_633_nm": {"ε1": 15, "ε2": 27}, "interband_ε2": {"0.5 eV": 42, "0.75 eV": 27, "1 eV": 21, "1.25 eV": 19, "1.5 eV": 24, "2 eV": 27, "3 eV": 24, "5 eV": 13}, "colour_CIELAB": {"L*": 79, "a*": 0, "b*": 0, "C*": 0}, "sunlight_absorbed_by_an_opaque_piece_percent": 45, "daylight_through_a_10_nm_film_percent": 15, "width_of_hyperbolic_range_eV": 0.0, "absorption_of_a_small_sphere_in_water_um2_per_um3": {"400 to 700 nm": 8.2, "700 to 1350 nm": 3.4}, "mean_interband_ε2_from_800_to_2500_nm": 24}, "structure": {"cell": {"a": 10.823, "b": 3.18, "c": 6.323}, "sites": [["Ta", "2e", 0.25, 0, 0.1443], ["Ta", "4i", 0.044, 0, 0.7775], ["Ru", "2f", 0.25, 0.5, 0.7984], ["Ru", "4j", 0.1251, 0.5, 0.4263], ["B", "2e", 0.25, 0, 0.5508], ["B", "4j", 0.0841, 0.5, 0.05]], "relaxed_in": "r²SCAN", "starting_structure": "a calculated one from the Materials Project"}, "ground_state": {"method": "r²SCAN", "program": "dft", "energy_above_hull_meV_per_atom": 15, "magnetic_order": "none"}, "notes_on_the_results": {"notes": ["The free electrons' plasma energy is 3.63 eV (2.8 along a, 5.4 along b and 1.6 along c). The plasmon is given for light polarised along b, where the crystal conducts best. That polarisation's ε₁ first rises through zero at 1.24 eV, but with an ε₂ of 18 that is too damped to count as a plasmon. That polarisation has no plasmon up to 24 eV.", "Up to 8 eV, the mean ε₂ of the transitions between bands has a local peak of 28 at 2.2 eV. For light polarised along b, the ε₂ of the transitions between bands is already over 1 at 0.3 eV, the lowest energy that is looked at, so no onset is given.", "At 633 nm, depending on the polarisation, it reflects 56% along a, 54% along b and 52% along c, a contrast of 4 points.", "The absorption of a small sphere of it in water has no strong, clear peak between 0.5 and 5 eV, but rises to 40 μm² per μm³ by 5 eV. The sphere's plasmon needs ε₁ near −3.5 and a small ε₂.", "From 3.83 eV to 4.88 eV, ε₁ is negative for one polarisation and positive for another, and that is the widest of several such stretches. But to count as hyperbolic it has to be larger in size than ε₂ in both, and no such range is 0.05 eV wide. Within that stretch it comes nearest at 3.93 eV, where ε is −1.7 + 23i along a, 1.3 + 17i along b and −1.9 + 25i along c.", "The remaining notes are on the crystal's structure and ground state.", "The crystal lies 15 meV per atom above another structure of this formula, one from the Materials Project in space group Pbam."]}, "run_times": {"this_property": ["r²SCAN single point with independent-particle optics (18 atoms, 270 k-points, 130 empty bands): 29 min on 16 vCPUs (AMD EPYC)."]}}